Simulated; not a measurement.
{"formula": "ZrPtSn", "space_group": "F-43m", "property": "lattice thermal conductivity", "of": {"temperature_K": 300}, "method": {"name": "the phonons' Boltzmann equation with three-phonon, four-phonon and isotope scattering, and wave-like tunnelling between branches, on forces from r²SCAN", "program": "Our DFT code, phono3py 4.13 and FourPhonon 1.3, with our own scripts for the force constants", "known_error": "In our test of r²SCAN near 300 K on 44 crystals that are bonded in three dimensions, it lay typically 13% above single crystals' measured values and 50% above polycrystals', and one in ten was off by a factor of 2."}, "notes": ["The conductivity is a mean over directions, for the perfect lattice as it is at 0 K, whether or not that survives to this temperature.", "The force constants were fitted to the forces in 78 randomly displaced supercells, with Born charges found by perturbation theory in our DFT code with r²SCAN.", "The strongest bonds set the cubic forces' share, which says little of a loosely held atom.", "The carriers' medians are weighted by the heat that each mode carries, and that of the free path needn't be the product of the other two. These medians follow whichever modes still carry the heat, so more scattering can raise them.", "Branches are counted from the lowest at each wavevector.", "The phonons' mesh has 4,913 wavevectors, and a listed mode's share of the heat is that of all its equivalent wavevectors together. The modes nearest Γ also stand for the longer waves that the mesh misses, so their shares, and those of the lowest frequencies, depend on the mesh.", "The grains' walls are taken to scatter every phonon.", "The crystal is taken as perfectly ordered, and any mixing of its elements on one kind of site, as in a solid solution, would usually lower the conductivity, and greatly if their masses differ widely.", "Wavevectors q are in the reciprocal axes of the conventional cell.", "The values leave out spin–orbit coupling.", "The remaining notes are on the crystal's structure and ground state.", "In an intermetallic compound, boride, carbide or silicide of a transition metal, the gap in r²SCAN can be too wide as well as too narrow.", "With spin–orbit coupling a gap in r²SCAN is usually too narrow, so it needn't be nearer the real one than the gap without."], "values": {"conductivity_W_per_m_K": 17, "isotopically_pure_conductivity_W_per_m_K": 17, "conductivity_in_100_nm_grains_W_per_m_K": 9.4, "frequency_below_which_heat_is_carried_in_100_nm_grains_cm-1": {"50%": 85, "90%": 153}, "percent_of_heat_by_the_lowest_three_branches_in_100_nm_grains": 74, "lattice_thermal_diffusivity_mm2_per_s": 9.0, "isochoric_heat_capacity_MJ_per_m3_K": 1.83, "heat_carriers": {"median_free_path_nm": 62, "median_speed_km_per_s": 2.2, "median_lifetime_ps": 25, "percent_of_heat_capacity_that_carries_half_the_heat": 3.2}, "frequency_below_which_heat_is_carried_cm-1": {"50%": 68, "90%": 145}, "percent_of_heat_by_frequency_cm-1": {"0 to 20": 6, "20 to 40": 17, "40 to 60": 19, "60 to 80": 19, "80 to 100": 17, "100 to 120": 6, "120 to 140": 6, "140 to 160": 8, "over 160": 4}, "percent_of_heat_by_branch": {"1": 28, "2": 24, "3": 31, "4": 7, "5": 4, "6": 4, "7 to 9": 2}, "modes_that_carry_the_most_heat": [{"branch": 3, "at": "q = (1/17, 1/17, 1/17)", "equivalent_wavevectors": 8, "frequency_cm-1": 26, "speed_km_per_s": 4.8, "lifetime_ps": 150, "percent_of_heat": 4.0}, {"branch": 3, "at": "q = (3/17, 1/17, 1/17)", "equivalent_wavevectors": 24, "frequency_cm-1": 48, "speed_km_per_s": 4.5, "lifetime_ps": 61, "percent_of_heat": 3.0}, {"branch": 3, "at": "q = (2/17, 0, 0)", "equivalent_wavevectors": 6, "frequency_cm-1": 29, "speed_km_per_s": 4.6, "lifetime_ps": 160, "percent_of_heat": 2.7}, {"branch": 3, "at": "q = (2/17, 2/17, 0)", "equivalent_wavevectors": 12, "frequency_cm-1": 41, "speed_km_per_s": 4.6, "lifetime_ps": 68, "percent_of_heat": 1.9}, {"branch": 3, "at": "q = (4/17, 2/17, 0)", "equivalent_wavevectors": 24, "frequency_cm-1": 63, "speed_km_per_s": 4.2, "lifetime_ps": 48, "percent_of_heat": 1.9}, {"branch": 1, "at": "q = (1/17, 1/17, 1/17)", "equivalent_wavevectors": 8, "frequency_cm-1": 13, "speed_km_per_s": 2.5, "lifetime_ps": 230, "percent_of_heat": 1.6}, {"branch": 2, "at": "q = (1/17, 1/17, 1/17)", "equivalent_wavevectors": 8, "frequency_cm-1": 13, "speed_km_per_s": 2.5, "lifetime_ps": 230, "percent_of_heat": 1.6}, {"branch": 3, "at": "q = (3/17, 3/17, 1/17)", "equivalent_wavevectors": 24, "frequency_cm-1": 63, "speed_km_per_s": 4.2, "lifetime_ps": 42, "percent_of_heat": 1.6}], "heat_capacity_weighted_anharmonic_linewidth_percent_of_frequency": 0.35, "cubic_forces_at_classical_thermal_displacements_percent_of_harmonic": 13, "four_phonon_percent_of_heat_carrying_phonons_scattering": 5, "tunnelling_percent_of_conductivity": 0}, "structure": {"cell": {"a": 6.378}, "sites": [["Zr", "4a", 0, 0, 0], ["Pt", "4c", 0.25, 0.25, 0.25], ["Sn", "4b", 0.5, 0.5, 0.5]], "relaxed_in": "r²SCAN", "starting_structure": "a calculated one from the Materials Project"}, "ground_state": {"method": "r²SCAN", "program": "our DFT code", "energy_above_hull_meV_per_atom": 0, "magnetic_order": "none"}, "repeats": [{"of": "the phonons' Boltzmann equation", "report": ["Lattice thermal conductivity at 300 K: 16.4 W/(m K), as a mean over directions. phono3py solved the phonons' Boltzmann equation with three-phonon and isotope scattering, and FourPhonon's rates of four-phonon scattering. The force constants were fitted to the forces of VASP's r²SCAN in 78 randomly displaced supercells, with Born charges found by perturbation theory in our DFT code with r²SCAN. VASP repeated the displaced supercells, on our DFT code's structure, and its restoring forces differ by 0.4%. The whole fit was made again, to its forces alone.", "The heat capacity is 1.83 MJ/(m³ K). In displacements as large as classical thermal motion's, the cubic forces are 13% of the harmonic ones. The strongest bonds set that figure, which says little of a loosely held atom. Over all the modes, most of which carry little heat, the phonons' widths are on average 0.4% of their frequencies. Four-phonon collisions make 5% of the scattering of those that carry the heat.", "Half of the heat is carried by phonons below 68 cm⁻¹, and nine tenths below 145, in a spectrum that reaches 227 and whose widest gap runs from 172 to 185. Half is carried by free paths of over 62 nm, in modes that hold 3.2% of the heat capacity. Half is carried by phonons that are faster than 2.2 km/s, and half by those that live longer than 25 ps. These medians follow whichever modes still carry the heat, so more scattering can raise them.", "It would be 6% higher without four-phonon scattering, 5% higher with one isotope of each element, and 1% lower by relaxation times, which treat every collision as resisting the flow. Tunnelling between modes gives under 0.5% of it. Our own correction for the longest sound waves, which phono3py's mesh samples poorly, gives 7% of it. In grains of 100 nm, whose walls scatter every phonon, it is 9.39 W/(m K), or 57% as much.", "Any Born charges are our DFT code's, and the same programs solved the Boltzmann equation for both."], "run_times": {"this_calculation": ["phono3py and FourPhonon, phonon Boltzmann transport with three-phonon scattering and randomly sampled four-phonon processes, after a fit of force constants to given forces (3 atoms, 4,913 three-phonon q-points): 88 s on 16 vCPUs (Intel Xeon)."]}}], "notes_on_the_results": {"notes": ["The conductivity would be 6% higher without four-phonon scattering, and 1% lower in the relaxation-time approximation.", "Our own correction for the longest sound waves, which phono3py's mesh samples poorly, gives 7% of the conductivity.", "By the fitted force constants, the lowest optical mode at Γ is 165 cm⁻¹, with 60% of its kinetic energy on Sn and 40% on Pt; and the lowest mode of the waves that double the cell, at L, is 82 cm⁻¹, moving the atoms mostly across the wavevector, with 70% of its kinetic energy on Pt and 20% on Sn. A mode can be low because its atoms are heavy, so these shares needn't show which atom is held most loosely.", "A separate calculation of its harmonic spectrum, by frozen waves, found no imaginary mode at its own wavevectors."]}, "run_times": {"this_property": ["Our DFT code, r²SCAN single point, 74 runs: from 16 s (18 atoms, 18 k-points) to 41 s (27 atoms, 16 k-points) on 4 vCPUs (AMD EPYC), summing to 33 min.", "Our DFT code, r²SCAN single point, 8 runs (30 atoms): from 12 s (16 k-points) to 19 s (3×3×3 k-mesh) on 16 vCPUs (AMD EPYC), summing to 2.0 min.", "Our DFT code, r²SCAN DFPT permittivity and Born charges with their ground state (3 atoms, 6×6×6 k-mesh, further k-points of its own for the field's response): 14 s on 4 vCPUs (AMD EPYC).", "phono3py and FourPhonon, phonon Boltzmann transport with three-phonon scattering and randomly sampled four-phonon processes, after a fit of force constants to given forces (3 atoms, 4,913 three-phonon q-points): 93 s on 16 vCPUs (AMD EPYC)."]}}